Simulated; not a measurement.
{"formula": "NaZn2GaCl6", "space_group": "C2/c", "property": "refractive index and optical absorption", "method": {"name": "r²SCAN+rVV10 by independent particles, moved to HSE06's gap, without excitons, local fields, phonons or spin–orbit coupling", "program": "dft", "known_error": "In our tests on 54 crystals with direct gaps over 1.2 eV, it missed the refractive index measured below the gap by 3% on average, while Abbe numbers were about a quarter too high, and absorption near the edge was often only half the measured."}, "notes": ["The onsets rest on HSE06's gap, which is too narrow in such halides, and leave out excitons, which lower a real edge and so take back part of that error. In our tests on five, that gap lay from 1.5 eV under the measured edge of absorption to 0.3 above it.", "Coordinates of k are in the reciprocal axes of the conventional cell.", "The remaining notes are on the crystal's structure and ground state.", "The gap of a halide in r²SCAN+rVV10 is typically 25 to 35% too narrow, by our tests."], "structure": {"cell": {"a": 12.845, "b": 12.348, "c": 6.537, "beta": 98.25}, "sites": [["Na", "4e", 0, 0.2183, 0.25], ["Zn", "8f", 0.1973, 0.089, 0.7916], ["Ga", "4e", 0, 0.5968, 0.25], ["Cl", "8f", 0.1219, 0.2318, 0.6246], ["Cl", "8f", 0.1278, 0.3951, 0.1622], ["Cl", "8f", 0.1407, 0.0674, 0.1111]], "relaxed_in": "r²SCAN+rVV10", "starting_structure": "a calculated one from the Alexandria database"}, "values": {"refractive_index_at_long_wavelengths": 1.79, "electronic_permittivity": 3.22, "refractive_index_at_589_nm": 1.84, "refractive_index_at_589_nm_by_polarisation": {"at 36° from c": 1.81, "at 44° from a": 1.84, "along b": 1.85}, "birefringence_at_long_wavelengths": 0.036, "birefringence_at_589_nm": 0.04, "abbe_number": 26, "onset_of_direct_absorption_at_1_per_μm_eV": 4.39, "onset_above_band_gap_eV": 0.06, "onset_of_direct_absorption_at_10_per_μm_eV": 4.64, "direct_absorption_at_589_nm_per_μm": 0, "efficiency_of_an_ideal_solar_cell_0.5_μm_thick_by_direct_absorption_percent": 0.0}, "ground_state": {"method": "r²SCAN+rVV10", "program": "dft", "energy_above_hull_meV_per_atom": 74, "magnetic_order": "none"}, "notes_on_the_results": {"notes": ["Every transition is moved up by 0.67 eV, which makes the least direct gap 4.33 eV, as in HSE06. That is also its band gap, to within 0.02 eV.", "The transition across r²SCAN+rVV10's least direct gap, at a point near k = (0.76, 0, 0.31), is weak: its Kane energy 2|p|²/m is 0.14 eV, as a mean over polarisations. The first transition at that point whose mean Kane energy is 1 eV or more lies 1.05 eV higher.", "Some polarisation reaches 1 per μm at 4.34 eV, and at 4.57 eV all of them do, a spread of 0.24 eV. The first polarisation lies along b and the last nearly perpendicular to the ab plane, 90° apart.", "Up to 11 eV, the mean ε₂, smoothed by 0.1 eV, has peaks of 1.9 at 4.8 eV, 3.7 at 6.4 eV and 3.1 at 7.9 eV."]}, "run_times": {"this_property": ["HSE06 single point with band energies (20 atoms, 12 k-points, bands at 6 k-points): 13 s on 16 vCPUs (AMD EPYC).", "r²SCAN+rVV10 single point with independent-particle optics (20 atoms, 30 k-points, 15-point k-mesh for the optics, 181 bands, k·p interpolation between the k-points): 44 s on 4 vCPUs (AMD EPYC).", "r²SCAN+rVV10 single point with independent-particle optics (20 atoms, 30 k-points, 1 k-point for the optics, 47 empty bands): 24 s on 16 vCPUs (Intel Xeon).", "Together these used 13 vCPU-minutes."]}}